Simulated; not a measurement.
{"material": "amorphous SiO₂/largely crystalline HfO₂ with an oxide layer of 75% Th and 25% Ge", "family": "dipole layers between amorphous silica and largely crystalline hafnia", "design": {"dopant": "Ge", "codopant": "Th", "share": 75}, "added_cations_1e14_per_cm2": {"Ge": 1.81, "Th": 5.44}, "method": "Learned potentials made this structure. NEP89 quenched the two films, and PET-MAD relaxed them, and then, with every mass set to 25 u, melted the middle of the stack at 5000 K, held it at 3200 K for 4.5 ps, cooled it to 1400 K in 9 ps and then to 100 K, and relaxed it. r²SCAN at 500 eV (PAW, Γ point, dipole correction) then relaxed it for up to 12 steps, towards 0.12 eV/Å. Atoms tagged 0 stayed where the potentials put them, and those tagged 2 moved as one body. The undoped stacks' and crystalline oxides' values were calculated beforehand in the DFT code, with the same PAW files. A threshold shift is the vacuum step of a blank, which is the same stack with a layer of HfO₂, less this stack's.", "check_against_measurements": "This method missed its check: for six elements, differences between mean shifts were 0.32 V off, where 0.25 was allowed and predicting no change gives 0.44. That supports a large change's direction, and not its size. The other quantities are unchecked. No measured shift was compared for Ge. No measured shift was compared for Th.", "limits": "There is no silicon channel, gate metal or fixed charge, and the layer was put at the interface by hand. The potentials have no explicit long-range electrostatics. PET-MAD's energies favour large dipoles more than r²SCAN's do, so it probably exaggerates differences between layers. The slab's free faces can set its gap. The melt's height is fixed by an assumed volume for each oxide, which the added thickness mostly repeats.", "note": "This is one small glass. Its step scatters from glass to glass by 0.6 to 1.2 V, depending on the layer, so only the mean of many is a prediction. A state's shares are as the DFT code divides it among the atoms, and another division would give other shares.", "zero_of_the_shifts": "The blank only adds HfO₂ to HfO₂, which should shift nothing, yet its vacuum step lies 0.26 ± 0.05 V from that of the stack with no layer, for an unknown cause. So the zero of these shifts is unsure by about that much, and those from the blank were mostly more negative than the measured ones.", "threshold_shift_of_all_cells_V": {"mean": -0.305, "standard_error": 0.062, "cells": 126, "mean_from_the_stack_with_no_layer": -0.036}, "r2SCAN": {"vacuum_step_hafnia_less_silica_eV": -0.705, "slab_gap_eV": 4.103, "highest_filled_state_shares": {"Si": 0.0, "O": 0.95, "Hf": 0.05, "Th": 0.0, "Ge": 0.0}, "lowest_empty_state_shares": {"Si": 0.04, "O": 0.61, "Hf": 0.06, "Th": 0.13, "Ge": 0.17}, "threshold_shift_V": -0.896, "largest_force_left_eV_per_angstrom": 0.376, "dopants": {"Ge": {"effective_coordination_number": 3.93, "oxygen_bond_angstrom": 1.75, "share_of_its_oxygens_on_Si": 0.43, "share_of_its_oxygens_on_Hf": 0.29}, "Th": {"effective_coordination_number": 5.08, "oxygen_bond_angstrom": 2.3, "share_of_its_oxygens_on_Si": 0.46, "share_of_its_oxygens_on_Hf": 0.46}}, "Si_O_Si_bridges": 41, "oxygens_on_one_Si": 15, "O_O_bonds": 0}, "structure_from_the_learned_potentials": {"cell_angstrom": [10.5, 10.5, 30.0], "elements": "Si Si Si Si O Si O O O O O O O O Si O Si O O O O Si Si O Si O Si Si O Si O Si O O Si O O Si Si O Si O O O Si O Si O O O O O O O O Si O O O Si O O O O O O Si O O O Si O O O O Hf Hf Hf O O Hf O Hf O Hf O O Hf O O Hf Hf O O Hf Hf O O Hf Hf O O O O Hf O O Hf O Hf O O Hf O O O O O O O Hf O O O O Hf Hf O O O O O Hf Hf O O O O O O O O Hf Hf Th O O O O O O O O O O Ge O O O Th O Th O Ge Th Th Th O", "tags": "101101010100101010011001100100000010100100011100110111110010110101011110122222222111122111122121111111221112212121212212111211212211122212122222111111111111111111111111", "positions_angstrom": [[7.335, 1.454, 15.576], [0.029, 0.477, 6.489], [7.044, 3.831, 11.414], [2.244, 2.001, 10.319], [0.359, 4.674, 5.85], [0.515, 3.796, 11.607], [9.82, 3.483, 7.872], [6.216, 10.031, 9.15], [0.684, 6.24, 8.06], [1.82, 10.286, 13.293], [0.181, 1.954, 5.838], [3.672, 9.9, 8.142], [10.454, 7.347, 10.343], [10.15, 7.222, 5.861], [4.568, 3.839, 9.783], [7.643, 7.976, 5.939], [10.354, 6.037, 9.444], [6.54, 6.491, 7.737], [8.519, 3.264, 5.569], [5.488, 8.783, 17.422], [2.223, 8.569, 11.443], [5.299, 6.483, 8.749], [2.772, 0.63, 7.54], [1.311, 2.198, 16.206], [7.107, 9.914, 10.539], [7.267, 3.893, 7.792], [9.726, 9.904, 9.01], [0.654, 6.465, 14.912], [4.418, 3.445, 8.241], [9.18, 8.419, 6.366], [9.658, 9.838, 5.69], [4.358, 3.107, 6.67], [4.987, 6.878, 5.658], [2.139, 1.494, 8.768], [0.563, 9.338, 13.777], [1.559, 10.446, 6.698], [6.915, 8.534, 11.353], [0.732, 6.16, 6.43], [6.57, 6.749, 6.149], [4.972, 7.853, 9.502], [3.713, 6.039, 6.321], [9.44, 8.628, 7.985], [3.912, 6.239, 7.925], [5.622, 3.135, 10.805], [4.706, 9.451, 9.308], [3.963, 5.887, 12.682], [8.556, 4.02, 8.746], [9.779, 0.637, 7.934], [7.036, 3.01, 12.818], [9.912, 6.179, 13.933], [2.232, 6.563, 5.928], [0.754, 2.382, 10.821], [5.221, 5.335, 9.881], [10.331, 8.875, 12.392], [8.127, 3.446, 10.216], [0.653, 8.606, 11.032], [7.074, 5.351, 5.499], [8.817, 5.601, 9.07], [6.759, 0.63, 11.506], [9.993, 3.36, 6.261], [0.473, 4.919, 10.463], [2.859, 1.099, 11.547], [3.708, 4.437, 5.973], [0.596, 9.754, 9.862], [3.584, 1.677, 6.582], [0.998, 8.063, 14.688], [7.146, 3.866, 6.167], [3.133, 3.388, 10.374], [4.182, 9.916, 10.723], [8.626, 10.117, 10.109], [3.026, 9.913, 12.03], [5.812, 2.971, 5.937], [0.042, 2.999, 19.698], [0.733, 6.706, 24.449], [7.736, 6.706, 24.441], [4.236, 0.087, 22.971], [5.985, 2.752, 24.072], [7.735, 0.089, 22.973], [5.985, 4.222, 22.679], [9.487, 6.751, 22.486], [9.484, 2.751, 24.078], [6.473, 2.898, 16.016], [7.489, 4.224, 17.799], [7.724, 0.397, 20.716], [2.594, 0.962, 17.076], [5.986, 6.75, 22.486], [9.486, 4.223, 22.687], [4.667, 9.406, 19.194], [4.288, 9.628, 13.07], [9.508, 10.358, 18.804], [3.971, 4.001, 19.041], [7.736, 5.337, 22.968], [7.731, 3.899, 24.499], [0.684, 5.448, 20.901], [0.736, 5.339, 22.974], [6.643, 7.298, 16.702], [8.934, 3.002, 17.402], [9.147, 5.245, 18.598], [2.315, 6.575, 20.243], [2.681, 1.254, 20.356], [4.297, 5.361, 20.672], [6.213, 6.084, 18.348], [2.482, 1.503, 22.489], [2.484, 9.475, 22.688], [9.553, 1.31, 20.291], [0.829, 0.492, 20.845], [4.127, 4.185, 16.975], [0.733, 0.089, 22.974], [5.987, 1.499, 22.488], [7.56, 9.922, 18.484], [2.481, 6.754, 22.49], [5.965, 3.403, 18.891], [4.235, 5.338, 22.97], [7.542, 5.421, 16.187], [4.237, 6.704, 24.444], [6.294, 7.263, 14.678], [9.484, 9.474, 22.682], [4.236, 3.897, 24.497], [6.569, 8.542, 19.808], [5.986, 9.472, 22.682], [5.988, 6.686, 20.293], [5.897, 0.602, 18.907], [7.618, 5.54, 20.86], [0.734, 1.457, 24.449], [2.356, 5.228, 18.778], [9.406, 4.576, 20.42], [2.485, 2.751, 24.074], [8.077, 2.901, 20.357], [7.734, 9.148, 24.499], [0.732, 9.149, 24.5], [2.56, 2.441, 18.604], [2.068, 5.627, 14.774], [6.212, 1.938, 20.384], [2.484, 8.002, 24.075], [4.236, 9.146, 24.498], [0.735, 3.899, 24.502], [1.226, 7.867, 19.253], [7.735, 1.456, 24.448], [4.204, 2.639, 20.552], [4.234, 1.455, 24.443], [2.485, 4.224, 22.685], [9.484, 1.502, 22.492], [5.985, 8.0, 24.072], [9.484, 8.001, 24.072], [0.232, 1.956, 14.26], [4.255, 0.091, 20.908], [10.309, 3.978, 15.245], [1.525, 9.92, 16.603], [4.124, 1.406, 15.921], [9.766, 3.54, 12.58], [2.936, 10.399, 18.79], [1.765, 3.842, 12.712], [10.108, 10.344, 14.584], [7.103, 5.357, 12.006], [0.35, 6.399, 16.526], [2.993, 4.794, 13.566], [4.06, 7.726, 20.029], [6.378, 0.753, 14.489], [8.25, 8.272, 17.372], [5.288, 1.374, 12.782], [7.622, 0.496, 16.804], [8.354, 4.619, 14.174], [8.596, 2.129, 14.806], [4.685, 3.052, 15.842], [0.174, 8.554, 17.518], [5.586, 7.412, 12.644], [0.437, 4.038, 17.426], [4.122, 3.503, 14.177]]}, "structure_after_r2SCAN": {"cell_angstrom": [10.5, 10.5, 30.0], "elements": "Si Si Si Si O Si O O O O O O O O Si O Si O O O O Si Si O Si O Si Si O Si O Si O O Si O O Si Si O Si O O O Si O Si O O O O O O O O Si O O O Si O O O O O O Si O O O Si O O O O Hf Hf Hf O O Hf O Hf O Hf O O Hf O O Hf Hf O O Hf Hf O O Hf Hf O O O O Hf O O Hf O Hf O O Hf O O O O O O O Hf O O O O Hf Hf O O O O O Hf Hf O O O O O O O O Hf Hf Th O O O O O O O O O O Ge O O O Th O Th O Ge Th Th Th O", "tags": "101101010100101010011001100100000010100100011100110111110010110101011110122222222111122111122121111111221112212121212212111211212211122212122222111111111111111111111111", "positions_angstrom": [[7.378, 1.739, 15.583], [0.029, 0.477, 6.489], [7.115, 3.785, 11.402], [2.287, 2.054, 10.288], [0.359, 4.674, 5.85], [0.566, 3.858, 11.575], [9.82, 3.483, 7.872], [6.083, 10.198, 9.278], [0.684, 6.24, 8.06], [1.638, 10.537, 13.166], [0.181, 1.954, 5.838], [3.672, 9.9, 8.142], [10.406, 7.34, 10.4], [10.15, 7.222, 5.861], [4.619, 3.845, 9.777], [7.643, 7.976, 5.939], [10.344, 6.06, 9.44], [6.54, 6.491, 7.737], [8.519, 3.264, 5.569], [5.544, 9.15, 17.369], [2.051, 8.61, 11.651], [5.299, 6.483, 8.749], [2.772, 0.63, 7.54], [1.226, 2.341, 16.312], [7.086, 9.914, 10.566], [7.267, 3.893, 7.792], [9.726, 9.904, 9.01], [0.68, 6.682, 14.805], [4.418, 3.445, 8.241], [9.18, 8.419, 6.366], [9.658, 9.838, 5.69], [4.358, 3.107, 6.67], [4.987, 6.878, 5.658], [2.139, 1.494, 8.768], [0.42, 9.548, 13.72], [1.559, 10.446, 6.698], [6.954, 8.439, 11.184], [0.732, 6.16, 6.43], [6.57, 6.749, 6.149], [5.046, 7.893, 9.394], [3.713, 6.039, 6.321], [9.44, 8.628, 7.985], [3.912, 6.239, 7.925], [5.67, 3.119, 10.785], [4.656, 9.446, 9.354], [3.963, 6.141, 12.441], [8.556, 4.02, 8.746], [9.779, 0.637, 7.934], [7.079, 2.95, 12.793], [9.954, 6.357, 13.822], [2.232, 6.563, 5.928], [0.825, 2.41, 10.862], [5.255, 5.337, 9.871], [10.132, 9.041, 12.377], [8.172, 3.376, 10.189], [0.532, 8.633, 11.102], [7.074, 5.351, 5.499], [8.817, 5.601, 9.07], [6.632, 0.424, 11.717], [9.993, 3.36, 6.261], [0.518, 4.922, 10.385], [2.99, 1.087, 11.393], [3.708, 4.437, 5.973], [0.568, 9.734, 9.886], [3.584, 1.677, 6.582], [0.95, 8.306, 14.621], [7.146, 3.866, 6.167], [3.165, 3.437, 10.359], [4.068, 9.563, 10.821], [8.571, 10.204, 10.048], [2.909, 10.003, 12.046], [5.812, 2.971, 5.937], [0.098, 3.29, 19.564], [0.812, 6.994, 24.366], [7.816, 6.993, 24.359], [4.315, 0.375, 22.889], [6.064, 3.039, 23.989], [7.815, 0.376, 22.89], [6.064, 4.51, 22.596], [9.567, 7.038, 22.404], [9.564, 3.039, 23.996], [6.478, 3.199, 15.815], [7.547, 4.684, 17.737], [7.817, 0.69, 20.623], [2.688, 1.209, 16.989], [6.066, 7.037, 22.403], [9.565, 4.51, 22.605], [4.725, 9.698, 19.149], [4.116, 9.853, 13.167], [9.61, 10.629, 18.727], [4.064, 4.291, 18.964], [7.815, 5.624, 22.886], [7.811, 4.187, 24.416], [0.765, 5.721, 20.824], [0.815, 5.626, 22.892], [6.659, 7.673, 16.587], [8.941, 3.46, 17.233], [9.239, 5.603, 18.552], [2.362, 6.868, 20.131], [2.772, 1.557, 20.269], [4.384, 5.645, 20.594], [6.259, 6.446, 18.26], [2.561, 1.79, 22.406], [2.564, 9.763, 22.605], [9.651, 1.591, 20.208], [0.919, 0.802, 20.769], [4.172, 4.502, 16.877], [0.813, 0.377, 22.892], [6.066, 1.787, 22.406], [7.628, 10.225, 18.471], [2.561, 7.041, 22.408], [6.063, 3.727, 18.796], [4.315, 5.625, 22.888], [7.545, 5.786, 16.056], [4.316, 6.992, 24.362], [6.167, 7.68, 14.631], [9.564, 9.761, 22.6], [4.315, 4.184, 24.414], [6.624, 8.84, 19.767], [6.065, 9.759, 22.599], [6.041, 6.985, 20.228], [5.95, 0.907, 18.883], [7.684, 5.831, 20.767], [0.814, 1.744, 24.367], [2.444, 5.509, 18.697], [9.473, 4.872, 20.352], [2.564, 3.038, 23.992], [8.173, 3.192, 20.312], [7.813, 9.435, 24.417], [0.811, 9.436, 24.417], [2.704, 2.723, 18.512], [2.141, 5.947, 14.6], [6.304, 2.266, 20.311], [2.563, 8.289, 23.993], [4.315, 9.434, 24.416], [0.815, 4.187, 24.419], [1.271, 8.113, 19.102], [7.815, 1.744, 24.366], [4.305, 2.938, 20.488], [4.314, 1.742, 24.361], [2.565, 4.511, 22.603], [9.564, 1.79, 22.41], [6.065, 8.287, 23.989], [9.564, 8.288, 23.99], [0.262, 2.136, 14.299], [4.304, 0.374, 20.841], [10.469, 4.201, 15.14], [1.696, 10.142, 16.469], [4.068, 1.776, 15.655], [9.812, 3.63, 12.539], [3.0, 10.686, 18.716], [1.827, 4.013, 12.645], [10.024, 10.516, 14.622], [7.264, 5.281, 12.001], [0.398, 6.625, 16.417], [3.028, 5.078, 13.388], [4.114, 8.011, 19.959], [6.483, 0.846, 14.596], [8.291, 8.631, 17.25], [5.302, 1.508, 12.955], [7.706, 0.954, 16.91], [8.396, 4.784, 14.099], [8.634, 2.388, 14.785], [4.709, 3.41, 15.704], [0.217, 8.843, 17.364], [5.419, 7.848, 12.61], [0.5, 4.329, 17.365], [4.213, 3.877, 14.037]]}, "run_times": ["melt and quench of 2 cells with the learned potential PET-MAD, 64 runs (168 atoms): 3,576 to 6,918 s each on 4 vCPUs (AMD EPYC, Intel Xeon).", "r²SCAN relaxation, 127 runs (168 atoms): 183 to 1,219 s each on 16 vCPUs (AMD EPYC, Intel Xeon).", "HSE06 single point, 4 runs (168 atoms): 518 to 1,259 s each on 16 vCPUs (AMD EPYC, Intel Xeon)."]}